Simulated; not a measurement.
{"formula": "CH3LaO7S", "space_group": "P4_3", "property": "band gap under pressure", "method": {"name": "r²SCAN+rVV10, from cells of slightly less and more volume with the shape and atoms relaxed, at 0 K", "program": "dft", "known_error": "In our tests of r²SCAN on nine mostly stiff crystals without moments, the gap's dE/d ln V was on average 1.0 eV from the measured one and its dE/dP 7 meV per GPa, though a soft crystal's error per GPa can be many times that."}, "notes": ["The remaining notes are on the crystal's structure and ground state.", "The gap in r²SCAN+rVV10 is typically 20 to 30% too narrow, by our tests."], "structure": {"cell": {"a": 6.938, "c": 11.735}, "sites": [["La", "4a", 0.104, 0.3474, 0], ["H", "4a", -0.0042, 0.8268, 0.9583], ["H", "4a", 0.1768, 0.589, 0.7733], ["H", "4a", 0.3738, 0.5299, 0.8225], ["C", "4a", 0.0829, 0.8363, 0.0361], ["S", "4a", 0.2605, 0.3828, 0.3101], ["O", "4a", 0.0011, 0.8656, 0.3211], ["O", "4a", 0.1348, 0.4685, 0.3971], ["O", "4a", 0.1445, 0.3124, 0.2129], ["O", "4a", 0.1275, 0.6854, 0.0888], ["O", "4a", 0.2161, 0.6369, 0.6096], ["O", "4a", 0.24, 0.5548, 0.8443], ["O", "4a", 0.399, 0.5326, 0.2713]], "relaxed_in": "r²SCAN+rVV10", "starting_structure": "a measured one from the Crystallography Open Database"}, "values": {"gap_slope_with_pressure_meV_per_GPa": 30.0, "gap_slope_with_log_volume_eV": -1.39, "least_direct_gap_slope_with_log_volume_eV": -1.39, "hydrostatic_bulk_modulus_GPa": 46.4}, "ground_state": {"method": "r²SCAN+rVV10", "program": "dft", "energy_above_hull_meV_per_atom": 29, "band_gap_eV": 4.99, "magnetic_order": "none"}, "notes_on_the_results": {"notes": ["With 2% less and more volume (steps of 0.02 in ln V), and the shape and atoms relaxed, the pressure changes by +1.02 and −0.84 GPa, which is a bulk modulus of 46.4 GPa. Each 1% of volume changes a by 0.38% and c by 0.23%.", "The r²SCAN+rVV10 gap changes by +28 meV when squeezed and by −28 meV when stretched, so dE/d ln V is −1.39 eV and dE/dP is 30.0 meV per GPa.", "The gap stays direct, so the least direct gap has nearly the same slope."]}, "run_times": {"this_property": ["r²SCAN+rVV10 relaxation in a fixed cell, 5 runs (52 atoms, 64 k-points): from 31 s (2 steps) to 98 s (9 steps) on 16 vCPUs, summing to 5.3 min.", "r²SCAN+rVV10 single point with band energies, 3 runs (52 atoms, 16 k-points, bands at 22 k-points): 20 to 52 s each on 16 vCPUs, summing to 94 s.", "Together these used 1.8 vCPU-hours."]}}